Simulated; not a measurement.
{"material": "amorphous Hf₃₆La₂₆Si₂₆Ti₁₂ oxide", "nominal_atomic_percent": {"Hf": 12.54, "La": 9.06, "O": 65.16, "Si": 9.06, "Ti": 4.18}, "how_its_cells_were_made": "The learned potential PET-MAD-S 1.6 cooled 6 melts of about 100 atoms (starting temperature 4300 to 4500 K) at 94 to 99 K/ps, with its pressure corrected to DFT's, to 45% of their starting temperature, and then to 300 K in a few ps. VASP, in r²SCAN+rVV10 without spin, then relaxed each glass's atoms and volume at 0 K. Springs kept the hot anions from pairing. So fast a quench leaves more disorder than a real glass has, and the composition may really crystallise or unmix.", "cell": "Number 5 of 6. One cell's values scatter about the glass's.", "atoms_in_the_cell": {"Hf": 12, "La": 10, "O": 65, "Si": 9, "Ti": 4}, "structure": {"method": "A learned potential's quench, last relaxed in r²SCAN+rVV10 by our DFT code.", "cubic_cell_side_angstrom": 11.114, "positions_angstrom": {"Hf": [[1.32, 10.77, 2.73], [0.64, 6.02, 3.49], [8.76, 1.83, 5.63], [5.89, 8.4, 5.61], [9.88, 10.16, 8.12], [9.72, 9.45, 4.77], [5.86, 3.28, 4.58], [7.65, 10.21, 10.71], [5.6, 7.28, 0.15], [7.0, 9.71, 2.71], [3.78, 8.78, 2.96], [6.67, 6.13, 3.32]], "La": [[3.76, 10.61, 10.92], [2.78, 6.53, 6.49], [6.27, 0.34, 7.49], [2.06, 6.84, 0.36], [5.26, 4.01, 11.0], [2.63, 10.51, 6.03], [9.35, 5.89, 5.94], [0.93, 3.41, 5.56], [1.55, 3.09, 0.61], [9.13, 4.27, 1.8]], "O": [[5.1, 10.46, 2.54], [2.21, 8.73, 7.36], [10.99, 7.24, 1.82], [4.81, 2.09, 8.03], [1.6, 4.43, 7.74], [4.31, 8.48, 0.95], [2.4, 0.31, 9.24], [1.33, 6.82, 8.7], [0.61, 9.85, 4.39], [6.5, 4.47, 6.17], [7.51, 9.7, 4.64], [3.01, 6.68, 2.66], [4.15, 4.64, 7.37], [6.18, 1.77, 3.1], [7.31, 4.26, 3.59], [2.08, 9.21, 1.84], [2.57, 8.68, 10.02], [10.29, 4.85, 3.88], [4.94, 10.23, 6.15], [6.96, 8.99, 7.23], [6.23, 7.84, 9.48], [6.04, 10.79, 9.89], [3.6, 4.13, 1.78], [0.35, 2.04, 9.27], [2.65, 0.97, 1.66], [9.83, 3.35, 6.17], [8.1, 6.65, 7.95], [10.25, 2.69, 0.45], [4.14, 6.07, 10.66], [3.75, 8.22, 4.95], [9.68, 0.35, 4.55], [4.86, 5.16, 3.93], [4.03, 2.27, 4.24], [9.11, 9.21, 2.6], [9.18, 2.38, 3.39], [5.06, 1.51, 0.94], [6.38, 4.91, 8.8], [10.13, 7.52, 4.13], [8.42, 6.62, 2.35], [2.33, 4.81, 4.19], [8.49, 9.0, 9.24], [3.11, 10.76, 3.79], [8.6, 3.13, 9.13], [3.25, 3.2, 9.97], [7.09, 8.76, 0.87], [0.68, 6.08, 5.62], [7.35, 6.96, 5.02], [0.91, 4.84, 1.89], [5.32, 6.8, 6.87], [6.82, 1.9, 5.69], [9.18, 0.27, 9.92], [6.1, 5.8, 1.37], [7.47, 0.24, 1.38], [9.79, 8.88, 6.63], [7.29, 2.89, 0.84], [0.14, 9.16, 9.16], [8.43, 5.44, 10.75], [0.7, 1.69, 3.85], [2.15, 1.9, 7.21], [8.72, 0.51, 7.13], [10.23, 5.28, 8.35], [0.93, 4.94, 10.33], [0.39, 0.11, 7.42], [5.78, 8.11, 3.32], [10.67, 0.37, 2.02]], "Si": [[3.47, 5.12, 3.05], [1.29, 1.06, 8.37], [7.42, 8.02, 8.43], [1.54, 8.47, 8.81], [0.67, 5.27, 8.79], [6.59, 1.63, 1.53], [5.7, 5.25, 7.34], [9.62, 7.67, 2.55], [10.32, 1.28, 3.3]], "Ti": [[4.18, 1.08, 2.85], [9.74, 2.06, 9.99], [3.4, 3.1, 8.19], [8.39, 5.02, 9.12]]}}, "density": {"method": "The volume that VASP's r²SCAN+rVV10 gave after the learned potential's quench.", "known_error": "It was 4% from the measured density (root mean square) in 45 oxide glasses and dense films.", "g_per_cm3": 6.07}, "thermal_conductivity": {"method": "Calculated by the harmonic theory of Allen and Feldman, in r²SCAN+rVV10 without spin, by our plane-wave PAW DFT code. That relaxed the cell's atoms again at its volume, to 0.003 eV/Å, and found its force constants by perturbation theory, at 500 eV and Γ. They were interpolated to 4×4×4 wavevectors, with the long-ranged forces of the Born charges. A mode's diffusivity sums its couplings to the others by the heat flux, and we gave that sum's delta function a Gaussian's standard deviation of 1.1 meV, which is four spacings of the lower half of the modes. The modes have Bose–Einstein statistics, and the structure is frozen at every temperature. Anharmonicity, the long free paths of sound waves, any electrons' heat and a film's interfaces are left out.", "known_error": "It usually reads low, and it failed its check on films. For about 55 bulk oxide glasses at room temperature, it gave a median 0.8 of the measured value, and 0.65 to 1.1 for eight in ten. About a quarter of those were measured as diffusivities, which we multiplied by our own heat capacities. For 19 oxide and nitride films the median was 0.8 too, but that range was 0.5 to 1.6, and it predicted the changes between one laboratory's films no better than assuming none. In–Zn and In–Ga–Zn oxides read 0.45 to 0.75, and no oxide of Hf or Zr could be checked. Other temperatures are nearly unchecked, and the cold values can be much lower still, as Si₃N₄'s was at 100 K.", "at_300_k_w_per_m_k": 0.632, "along_x_y_and_z_at_300_k_w_per_m_k": [0.659, 0.666, 0.571], "by_temperature_w_per_m_k": {"100 K": 0.342, "150 K": 0.455, "200 K": 0.534, "250 K": 0.591, "300 K": 0.632, "400 K": 0.684, "500 K": 0.715, "600 K": 0.734}}, "dielectric_response": {"method": "Perturbation theory in r²SCAN+rVV10 by our DFT code, on a shifted 2×2×2 mesh, with the ions' part from the harmonic modes at Γ. One soft mode can dominate that part in a cell.", "known_error": "These weren't themselves checked against measurements. In 356 oxide cells both constants were a median 2% above those of a method in VASP, whose static constant erred by about 25% against measured oxides. That one was 1.6 to 1.8 times too high for five of nine films with much La or Zr, and only 0.4 to 0.6 of the four highest measured constants, those of Nb₂O₅, SrTa₂O₆, LaLuO₃ and a bismuth borate.", "electronic_dielectric_constant": 3.73, "static_dielectric_constant": 17.8, "mean_born_charges_e": {"Hf": 4.71, "La": 4.21, "O": -2.24, "Si": 3.39, "Ti": 4.13}}, "run_times": ["r²SCAN+rVV10 relaxation, perturbation theory with a field and Allen–Feldman sums in our DFT code (100 atoms): 664 s on 16 vCPUs (AMD EPYC)."]}